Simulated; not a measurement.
{"material": "amorphous Si₈₈P₇Al₅ oxide", "family": "silicate glasses and oxynitrides", "design": {"base": "Si", "second": "Al", "second_percent": 5, "third": "P", "third_percent": 7, "fourth": null, "fourth_percent": 0, "nitrogen": 0}, "nominal_atomic_percent": {"Al": 1.66, "O": 66.78, "P": 2.33, "Si": 29.24}, "method": "The learned potential PET-MAD-S 1.6 cooled 6 melts of about 99 atoms (starting temperature 4300 to 4500 K) at 94 to 99 K/ps, with its pressure corrected to DFT's, to 45% of their starting temperature, and then to 300 K in a few ps. r²SCAN+rVV10 then relaxed each glass's atoms and volume at 0 K. Springs kept the hot anions from pairing. So fast a quench leaves more disorder than a real glass has, and the composition may really crystallise or unmix. VASP then calculated the cells in r²SCAN+rVV10 at one k-point, without spin. A cell counts as relaxed if no force is over 0.15 eV/Å. A learned potential proposes how the ions follow a strain or a field, and directions in which it slides are pinned. That can leave one cell's modulus a fifth too high. The moduli are Voigt's averages, an upper bound. Neighbours are counted within 1.32 times the cation's usual distance to its three nearest anions, and their means are over the cations. The mean bond length averages each kind of bond's median. The formation energy is from the elements' crystals and molecules, whose runs had their own cutoff and k-meshes, with no correction. The electrons' responses are plain r²SCAN's. The spectrum is of independent electrons on a finer mesh, with the empty bands raised by HSE06's shift. Tauc's line is fitted where α is 30,000 to 200,000 per cm, and no gap is given where it ends well below the cells' lowest transitions. The index is at 633 nm, from ε∞ in a finite field, with that spectrum's dispersion.", "check_against_measurements": {"summary": "Against measurements on dense films and bulk glasses of oxides and oxynitrides, this method's mean error, and its root-mean-square error in a change, were: density 1% low and 5% (45 cases); Young's modulus 18% low and 21% (29 cases); index 1% high and 3% (34 cases); dielectric constant κ 3% low and 37% (76 cases); Tauc gap 13% low and 23% (31 cases, and 1 with no value). Over amorphous materials of all sorts, they were 1% high and 2% for 50 bond lengths, and 1% high and 13% for 53 coordination numbers. No formation energy or thermal conductivity was compared.", "properties": {"density": {"bar": "met", "least_change_taken_as_resolved": "12%"}, "Young's modulus": {"bar": "missed, with an error in a change of 21% (23% among films), against a bar of 11% and 64% for predicting no change", "least_change_taken_as_resolved": "26%"}, "refractive index": {"bar": "missed, with an error in a change of 4.1% among films, against a bar of 3.5% and 19% for predicting no change", "least_change_taken_as_resolved": "7%"}, "dielectric constant κ": {"bar": "missed, with an error in a change of 37% (45% among films), against a bar of 15% and 90% for predicting no change", "least_change_taken_as_resolved": "57%"}, "Tauc gap": {"bar": "missed, with an error in a change of 23%, against a bar of 9% and 39% for predicting no change", "least_change_taken_as_resolved": "26%"}, "mean bond length": {"bar": "missed, with an error in a change of 2.7% among films, against a bar of 2% and 22% for predicting no change", "least_change_taken_as_resolved": "4%"}, "mean coordination number": {"bar": "missed, with an error in a change of 13% (15% among films), against a bar of 10% and 69% for predicting no change", "least_change_taken_as_resolved": "17%"}}}, "density_g_per_cm3": {"mean": 2.278, "standard_error": 0.037, "cells": 6}, "youngs_modulus_gpa": {"mean": 69.709, "standard_error": 5.436, "cells": 6}, "refractive_index": {"mean": 1.479, "standard_error": 0.008, "cells": 4}, "static_dielectric_constant": {"mean": 4.037, "standard_error": 0.108, "cells": 4}, "tauc_gap_ev": {"mean": 7.633, "standard_error": 0.134, "cells": 4}, "mean_coordination": {"mean": 4.015, "standard_error": 0.017, "cells": 6}, "mean_bond_length_angstrom": {"mean": 1.621, "standard_error": 0.002, "cells": 6}, "formation_energy_ev_per_atom": {"mean": -2.916, "standard_error": 0.009, "cells": 6}, "reuss_lower_bound_on_youngs_modulus_gpa": 62.9, "neighbours": {"Al": {"O": {"number": 3.9, "median_distance_angstrom": 1.731}}, "O": {"Al": {"number": 0.098, "median_distance_angstrom": 1.731}, "P": {"number": 0.143, "median_distance_angstrom": 1.547}, "Si": {"number": 1.756, "median_distance_angstrom": 1.621}}, "P": {"O": {"number": 4.071, "median_distance_angstrom": 1.547}}, "Si": {"O": {"number": 4.017, "median_distance_angstrom": 1.621}}}, "spectrum": {"note": "Near and below the gap it includes the defect states that so fast a quench leaves.", "photon_energy_ev": [6.6, 7.1, 7.6, 8.1, 8.6, 9.1, 9.6, 10.1, 10.6], "epsilon_2": [0.007, 0.012, 0.034, 0.081, 0.159, 0.321, 0.556, 0.844, 1.208]}, "notes_on_the_results": {"remarks": ["HSE06's highest filled and lowest empty levels at Γ, which may be a defect's, lie 6.64, 6.49, 6.44, 5.29 eV apart in the cells. It puts the six levels on each side of the gap 1.15 eV further apart, on average, than r²SCAN does.", "Tauc's line is fitted to the cells' mean r²SCAN spectrum of independent electrons, raised by that much, where α is 30,000 to 200,000 cm⁻¹. α first reaches 10,000 cm⁻¹ at 7.80 eV and 100,000 cm⁻¹ at 9.30 eV.", "The cells' own indices are 1.500, 1.478, 1.472, 1.464, and those cells' mean density is 2.289 g/cm³."]}, "run_times": ["melt and quench on the learned potential PET-MAD-S 1.6 (with VASP's single points, to correct its pressure), 6 runs (99 to 100 atoms): 2,520 to 10,606 s each on 4 vCPUs (AMD EPYC, Intel Xeon).", "r²SCAN+rVV10 relaxation in VASP, 6 runs (99 to 100 atoms): 220 to 694 s each on 16 vCPUs (AMD EPYC, Intel Xeon).", "r²SCAN response to a field in VASP, 4 runs (99 to 100 atoms): 697 to 1,661 s each on 16 vCPUs (AMD EPYC, Intel Xeon).", "r²SCAN response to a field in VASP (again, by damped steps, as the Born charges had missed their sum rule), 4 runs (99 to 100 atoms): 1,092 to 3,605 s each on 16 vCPUs (AMD EPYC, Intel Xeon).", "r²SCAN+rVV10 force constants in VASP, 4 runs (99 to 100 atoms): 594 to 1,186 s each on 16 vCPUs (AMD EPYC).", "r²SCAN+rVV10 elastic constants in VASP, 6 runs (99 to 100 atoms): 789 to 1,532 s each on 16 vCPUs (AMD EPYC).", "HSE06 levels in VASP, 4 runs (99 to 100 atoms): 146 to 170 s each on 16 vCPUs (AMD EPYC).", "r²SCAN optical spectrum in VASP, 4 runs (99 to 100 atoms): 535 to 768 s each on 16 vCPUs (AMD EPYC, Intel Xeon)."]}